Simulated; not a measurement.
{"film": "amorphous In–Ga–Zn oxide (In:Ga:Zn = 1:3:6)", "defect": "one added H", "method": "Plane-wave PAW DFT in VASP 6.6.1, with the potentials In_d, Ga_d_GW, Zn, O and H, at 450 eV, in a periodic amorphous cell of about 72 metal atoms, made self-consistent at the one k-point (¼, ¼, ¼). Each run begins with a rough one in PBEsol, which in a charged cell gives a BRMIX warning, as it starts from neutral atoms. Every run is a single point at a structure that r²SCAN relaxed in our DFT code, in a cell that a learned potential had quenched. A defect's structure is a minimum from a search about one site. It needn't be the lowest there, nor its charge the stable one. The cell has one defect for about 100 O, and a uniform background cancels any charge. Its O are matched to the perfect film's by the least movement, which also names any vacant site, and a distance from the defect is from the nearest of that site and its H. r²SCAN and LAK are meta-GGAs, and HSE06 is a screened hybrid. A hyperfine coupling, as ESR or ENDOR sees it, is between the cell's one unpaired electron and a nucleus, with the atoms at rest, scalar relativity and no spin–orbit coupling. It has an isotropic (Fermi contact) part and a dipolar one, and its principal values include both. The core's polarisation is included for O, and left out for the metals. The nuclear g-factors are 5.586 for ¹H, −0.758 for ¹⁷O, 1.231 for ¹¹⁵In, 1.344 for ⁶⁹Ga and 0.350 for ⁶⁷Zn, from PySCF's table. An atom's spin is that within its own sphere, so the atoms' spins add up to less than one, and H's small sphere holds only about 37% of a neutral H atom's. The spread is the share of the atoms over which the spin lies, by the participation ratio of their spins' sizes. The pattern's standard deviation is that in field of all the ESR lines together, resolved splittings included, from the couplings of all the cell's In, Ga and H, taken as those isotopes, over all directions, at a g of 2 and in a much greater field. It isn't one line's width, and where one nucleus gives most of it, ESR may see separate lines. In, Ga and Zn count as bonded to O within 2.65, 2.35 and 2.5 Å, and to H within 2.45, 2.2 and 2.25, and H to O within 1.3. Sites with no such form, which can be most of them, give no value. Two sites that lead to one form count once, and a quantity is over those that have it in all its methods.", "film's_making": "The film is modelled by 8 cubic, periodic and stoichiometric cells of 154 atoms, with no surface and no hydrogen of their own. A learned potential cooled each from a melt, at 10 K/ps from 1,900 to 700 K, at no pressure. r²SCAN relaxed the cells to zero pressure, though a cube keeps a shear stress of about 1 GPa, and aged them: it put a vacancy (neutral, and +2) or a proton at each O, or a hydride beside each metal atom, relaxed, undid that and relaxed again, and kept any form that was over 0.04 eV lower with no O–O or metal–metal bond. A wider search can still find lower ones. A sputtered or ALD film isn't made so, and its structure may differ.", "known_errors": "Such a form is almost never the stable one, and many sites have none. Of about 2,100, 99% lay over the mean of the two neighbouring charges in HSE06, and a neutral H atom by 1.7 to 3.2 eV. In eight small radicals in r²SCAN, each element's largest principal values were on average within 3% of those of PySCF with all electrons. In another, whose spin lies in a p orbital of O, r²SCAN's isotropic part there was 50% too large, and HSE06's 4%. At a Zn with spin in its d shell, the core's term that is left out can exceed the isotropic coupling. In six defects' cells in r²SCAN, four k-points moved the largest isotropic coupling by at most 3%, though in three the gap closed, so a larger cell, which wasn't tried, might not hold the electron so. LAK's and HSE06's values are at r²SCAN's structure, and would differ at their own. No second code has repeated a film.", "lab_check": "Against the largest principal values at ten nuclei, of interstitial Zn in ZnSe, H in CaF₂, muonium in MgO and the radicals ZnH, GaO and InO, HSE06's median miss was 5%, with eight within 30%, which passes our bars of 15% and three quarters. r²SCAN's was 5%, and LAK's 6%. But the only Ga and In among them, in GaO and InO, were 46 and 68% too small in HSE06, 30 and 44% in r²SCAN, and 10 and 12% in LAK. We found no measured coupling of a vacancy, or in a film.", "summary_of": "Hyperfine couplings", "density_g/cm³": 5.44, "cells": 6, "the standard deviation of the whole ESR pattern at charge 0 (with a neutral H atom or a hole on O), in mT": {"values": 11, "how_many_of_those_are_of_a_form_that": {"relaxes to another structure in HSE06, and ionises": 7, "relaxes to another structure in HSE06": 3}, "mean": {"r²SCAN": 14.8, "LAK": 14.7, "HSE06": 16.7}, "standard_deviation": {"r²SCAN": 5.4, "LAK": 5.3, "HSE06": 5.6}, "least": {"r²SCAN": 6.3, "LAK": 6.5, "HSE06": 7.3}}, "¹H's isotropic coupling at an H that isn't a hydroxyl's at charge 0 (with a neutral H atom or a hole on O), in MHz": {"values": 11, "how_many_of_those_are_of_a_form_that": {"relaxes to another structure in HSE06, and ionises": 7, "relaxes to another structure in HSE06": 3}, "mean": {"r²SCAN": 747, "LAK": 733, "HSE06": 850}, "standard_deviation": {"r²SCAN": 249, "LAK": 251, "HSE06": 241}, "least": {"r²SCAN": 302, "LAK": 293, "HSE06": 379}}, "⁶⁷Zn's isotropic coupling at the metal with the most spin at charge 0 (with a neutral H atom or a hole on O), in MHz": {"values": 10, "how_many_of_those_are_of_a_form_that": {"relaxes to another structure in HSE06, and ionises": 7, "relaxes to another structure in HSE06": 3}, "mean": {"r²SCAN": -44, "LAK": -45, "HSE06": -47}, "standard_deviation": {"r²SCAN": 15, "LAK": 14, "HSE06": 21}, "most": {"HSE06": -8}, "mean_by_the_atom's_neighbours,_or_for_a_hydroxyl's_H_by_its_O's": {"3 O and 1 H (3 values)": {"r²SCAN": -48, "LAK": -47}, "4 O and 1 H (5 values)": {"r²SCAN": -52, "LAK": -52, "HSE06": -55}}}}